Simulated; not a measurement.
{"formula": "SnO2", "space_group": "Pnma", "property": "refractive index and optical absorption", "method": {"name": "r²SCAN by independent particles, moved to HSE06's gap, without excitons, local fields, phonons or spin–orbit coupling", "program": "dft", "known_error": "In our tests on 54 crystals with direct gaps over 1.2 eV, it missed the refractive index measured below the gap by 3% on average, while Abbe numbers were about a quarter too high, and absorption near the edge was often only half the measured."}, "notes": ["The onsets share the error of HSE06's gap. In our tests on 31 oxides and halides of Zn, Cd, Ga, In, Ge, Sn or Sb, HSE06's gap was nearly always narrower than the measured one, by 0.55 eV on average.", "The remaining notes are on the crystal's structure and ground state.", "The gap of an oxide of Zn, Cd, In or tetravalent Sn in r²SCAN is often half the real one."], "structure": {"cell": {"a": 9.169, "b": 3.186, "c": 11.218}, "sites": [["Sn", "4c", 0.0593, 0.25, 0.1148], ["Sn", "4c", 0.0798, 0.25, 0.6058], ["O", "4c", 0.0752, 0.25, 0.9272], ["O", "4c", 0.2986, 0.25, 0.6481], ["O", "4c", 0.3838, 0.25, 0.9913], ["O", "4c", 0.4774, 0.25, 0.2148]], "relaxed_in": "r²SCAN", "starting_structure": "a calculated one from the Materials Project"}, "values": {"refractive_index_at_long_wavelengths": 1.87, "electronic_permittivity": 3.5, "refractive_index_at_589_nm": 1.91, "refractive_index_at_589_nm_by_polarisation": {"along a": 1.88, "along b": 1.96, "along c": 1.89}, "birefringence_at_long_wavelengths": 0.083, "birefringence_at_589_nm": 0.079, "abbe_number": 31, "onset_of_direct_absorption_at_1_per_μm_eV": 3.86, "onset_above_band_gap_eV": 0.66, "onset_of_direct_absorption_at_10_per_μm_eV": 4.97, "direct_absorption_at_589_nm_per_μm": 0, "efficiency_of_an_ideal_solar_cell_0.5_μm_thick_by_direct_absorption_percent": 1.1}, "measured": ["Measured on SnO2 (rutile, P42/mnm): electronic permittivity 3.9.", "Measured on SnO2 (cassiterite, P42/mnm): refractive index 1.9968 (at 589 nm).", "Measured on SnO2 (cassiterite, P42/mnm): refractive index 2 (at 589 nm, in the basal plane, average of the mineral's range).", "Measured on SnO2 (cassiterite, P42/mnm): refractive index 2.093 (single crystal, at 589 nm, along c, 298 K).", "Measured on SnO2 (rutile, P42/mnm): refractive index 2.006.", "Measured on SnO2 (cassiterite, P42/mnm): refractive index 2.1053 (single crystal, at 535 nm, along c, synthetic crystal).", "Measured on SnO2 (tetragonal, P42/mnm): refractive index 1.997 (293 K).", "Measured on SnO2 (cassiterite, P42/mnm): refractive index 2 (at 589 nm, in the basal plane, average over natural samples).", "Measured on SnO2 (cassiterite, P42/mnm): refractive index 2.093 (single crystal, at 589 nm, along c).", "Measured on SnO2 (cassiterite, P42/mnm): size of the birefringence 0.1 (single crystal, at 589 nm).", "Measured on SnO2 (cassiterite (tetragonal), P42/mnm): size of the birefringence 0.096.", "Measured on SnO2 (cassiterite, P42/mnm): size of the birefringence 0.1 (single crystal, at 589 nm, natural mineral)."], "ground_state": {"method": "r²SCAN", "program": "dft", "energy_above_hull_meV_per_atom": 123, "magnetic_order": "none"}, "notes_on_the_results": {"notes": ["Every transition is moved up by 1.04 eV, which makes the least direct gap 3.21 eV, as in HSE06. That is also its band gap, to within 0.02 eV.", "The transition across r²SCAN's least direct gap, at Γ, is weak: its Kane energy 2|p|²/m is 0.42 eV, as a mean over polarisations (1.3 along a, 0.00 along b and 0.00 along c). The first transition at that point whose mean Kane energy is 1 eV or more lies 0.95 eV higher.", "Direct absorption that is under 1 per μm, but can still matter in a thick piece, begins at the least direct gap of 3.21 eV.", "Some polarisation reaches 1 per μm at 3.28 eV, and at 4.41 eV all of them do, a spread of 1.13 eV. By axis, it is first reached at 3.28 eV along a, 4.41 eV along b and 4.13 eV along c.", "Up to 10 eV, the mean ε₂, smoothed by 0.1 eV, has a peak of 2.6 at 7.9 eV.", "The remaining notes are on the crystal's structure and ground state.", "The crystal lies 123 meV per atom above another structure of this formula, one from the Materials Project in space group P4_2/mnm."]}, "run_times": {"this_property": ["HSE06 single point with band energies (24 atoms, 32 k-points, bands at 1 k-point): 25 s on 16 vCPUs (Intel Xeon).", "r²SCAN single point with independent-particle optics (24 atoms, 60 k-points, 30-point k-mesh for the optics, 175 bands, k·p interpolation between the k-points): 4.6 min on 4 vCPUs (AMD EPYC).", "r²SCAN single point with independent-particle optics (24 atoms, 60 k-points, 1 k-point for the optics, 35 empty bands): 49 s on 4 vCPUs (AMD EPYC).", "Together these used 28 vCPU-minutes."]}}